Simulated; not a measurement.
{"formula": "LuI3", "space_group": "R-3", "property": "refractive index and optical absorption", "method": {"name": "r²SCAN+rVV10 by independent particles, moved to HSE06's gap, without excitons, local fields, phonons or spin–orbit coupling", "program": "dft", "known_error": "In our tests on 54 crystals with direct gaps over 1.2 eV, it missed the refractive index measured below the gap by 3% on average, while Abbe numbers were about a quarter too high, and absorption near the edge was often only half the measured."}, "notes": ["Local fields would lower the index and the absorption most for light polarised perpendicular to its layers. In our tests on four layered semiconductors, that index less the one within the layers was 0.2 to 0.6 too high, so a large birefringence may be half the real one, and a small one many times too small or of the wrong sign. If p, d or f levels of I form a band edge, spin–orbit coupling mixes them, which can brighten a weak or forbidden transition, though not one that parity forbids, and can shrink the spread between polarisations.", "The onsets share the error of HSE06's gap. In our tests on 150 semiconductors to which it gave 1 to 4 eV, HSE06 missed the measured gap by 0.3 eV on average, and was up to about 1 eV too narrow in ionic ones.", "Coordinates of k are in the reciprocal axes of the conventional cell.", "The remaining notes are on the crystal's structure and ground state.", "The gap of a halide in r²SCAN+rVV10 is typically 25 to 35% too narrow, by our tests.", "With spin–orbit coupling a gap in r²SCAN+rVV10 is usually too narrow, so it needn't be nearer the real one than the gap without."], "caution": "Some of these results are doubtful; see the notes after them.", "values": {"refractive_index_at_long_wavelengths": 2.11, "electronic_permittivity": 4.44, "refractive_index_at_589_nm": 2.19, "refractive_index_at_589_nm_by_polarisation": {"across c": 2.21, "along c": 2.17}, "birefringence_at_long_wavelengths": 0.032, "birefringence_at_589_nm": 0.041, "abbe_number": 18, "onset_of_direct_absorption_at_1_per_μm_eV": 4.21, "onset_above_band_gap_eV": 0.32, "onset_of_direct_absorption_at_10_per_μm_eV": 4.39, "direct_absorption_at_589_nm_per_μm": 0, "efficiency_of_an_ideal_solar_cell_0.5_μm_thick_by_direct_absorption_percent": 0.0}, "structure": {"cell": {"a": 7.357, "c": 20.705}, "sites": [["Lu", "6c", 0, 0, 0.1664], ["I", "18f", 0.0008, 0.3433, 0.4168]], "relaxed_in": "r²SCAN+rVV10", "starting_structure": "a calculated one from the Alexandria database"}, "ground_state": {"method": "r²SCAN+rVV10", "program": "dft", "energy_above_hull_meV_per_atom": 0, "magnetic_order": "none"}, "notes_on_the_results": {"notes": ["Every transition is moved up by 0.62 eV, which makes the least direct gap 4.16 eV, as in HSE06. The band gap in HSE06 is 3.89 eV, and without phonons nothing is absorbed between the two.", "The transition across r²SCAN+rVV10's least direct gap, at the zone-boundary point k = (0.5, 0, 0.5), is forbidden or nearly so: its Kane energy 2|p|²/m is under 0.01 eV. The first transition at that point whose mean Kane energy is 1 eV or more lies 0.28 eV higher.", "Some polarisation reaches 1 per μm at 4.18 eV, and at 4.26 eV all of them do, a spread of 0.08 eV. By axis, it is first reached at 4.26 eV across c and 4.18 eV along c.", "Up to 11 eV, the mean ε₂, smoothed by 0.1 eV, has peaks of 7.5 at 4.8 eV, 4.4 at 5.7 eV, 6.6 at 7.3 eV and 6.6 at 8.2 eV.", "Spin–orbit coupling, which is left out, narrows the least direct gap by 0.21 eV, and may move the onsets by as much.", "The remaining notes are on the crystal's structure and ground state.", "Learned potentials relaxed some other structures of this formula and put them higher, and DFT didn't calculate them, so one may still be lower."]}, "run_times": {"this_property": ["HSE06 single point with band energies (8 atoms, 16 k-points, bands at 3 k-points): 30 s on 16 vCPUs (Intel Xeon).", "r²SCAN+rVV10 single point with independent-particle optics (8 atoms, 4×4×4 k-mesh, 141 bands, k·p interpolation between the k-points): 72 s on 4 vCPUs (Intel Xeon).", "r²SCAN+rVV10 single point with independent-particle optics (8 atoms, 4×4×4 k-mesh, 1 k-point for the optics, 35 empty bands): 47 s on 4 vCPUs (Intel Xeon).", "Together these used 16 vCPU-minutes."]}}